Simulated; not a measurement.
{"formula": "Cr2MoSiO6", "space_group": "P1", "property": "a calculation that gave no result", "of": {"calculation": "magnetocrystalline anisotropy", "settings": {"functional": "r2SCAN", "self-consistent": false}}, "method": {"name": "magnetocrystalline anisotropy, for the crystal as relaxed in r²SCAN+U (U = 1 eV on Cr and 2.7 eV on Mo)", "program": "our DFT code"}, "notes": ["The remaining notes are on the crystal's structure and ground state.", "In r²SCAN+U, our DFT code puts Mo₂O₃, of which our lists have no measured sample, 0.2 eV per Mo below a mixture of Mo and MoO₂, with the metal at its fitted energy. VASP, whose U acts on other orbitals, puts it 0.1 eV above. So the energy of a reaction in which trivalent Mo changes its valence is unsure by a few tenths of an eV per Mo, which can bear on the energy above the hull.", "The gap in r²SCAN+U may be too narrow, but a U on Mo or W can also open a gap in a crystal that is really a metal.", "r²SCAN+U can choose the wrong magnetic order, or give one to a crystal that really has none."], "caution": "The crystal's structure or ground state is in some doubt; see the notes after the results.", "structure": {"cell": {"a": 4.957, "b": 4.966, "c": 5.391, "alpha": 64.11, "beta": 89.34, "gamma": 60.05}, "sites": [["Cr", "1a", 0, 0, 0], ["Cr", "1a", 0.492, 0.0294, 0.4666], ["Mo", "1a", 0.304, 0.4153, 0.8899], ["Si", "1a", 0.8036, 0.4056, 0.405], ["O", "1a", 0.0672, 0.2371, 0.2099], ["O", "1a", 0.1672, 0.2411, 0.6547], ["O", "1a", 0.4711, 0.4822, 0.2122], ["O", "1a", 0.5798, 0.5532, 0.6322], ["O", "1a", 0.7133, 0.853, 0.2055], ["O", "1a", 0.8853, 0.9466, 0.6627]], "relaxed_in": "r²SCAN+U (U = 1 eV on Cr and 2.7 eV on Mo)", "starting_structure": "a calculated one from the Alexandria database"}, "ground_state": {"method": "r²SCAN+U", "program": "our DFT code", "energy_above_hull_meV_per_atom": 175, "magnetic_order": "ferrimagnetic"}, "notes_on_the_results": {"notes": ["The anisotropy is not settled, since the spins' response to spin–orbit coupling comes out unstable. An unstable response may be the method's fault, or the calculated collinear order may be no minimum.", "The remaining notes are on the crystal's structure and ground state.", "The lowest calculated mixture of competing phases rests on the fitted energy of Mo, with which that metal's compounds are usually off by 0.1 eV for each of its atoms, and seldom by over 0.3. Alloys and other metal-rich compounds of Mo are left out in r²SCAN+U, and one of them might lower the mixture."]}, "run_times": {"this_calculation": ["Our DFT code, r²SCAN single point with force-theorem magnetic anisotropy, stopped by an error, 3 runs (10 atoms, 180 k-points, spin-polarised): 46 s to 1.9 min each on 16 vCPUs, summing to 3.4 min."]}}